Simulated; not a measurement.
{"formula": "ScRh3B", "space_group": "Pm-3m", "property": "phonon-limited electrical resistivity", "method": {"name": "Harmonic phonons and their coupling to the electrons by linear response in r²SCAN, without spin–orbit coupling, and then the Boltzmann equation, whose result our own script scales to the converged plasma energy", "program": "dft", "known_error": "In our tests it gave 0.35 to 1.6 times the measured resistivities of 37 compounds, and typically 0.85 times."}, "notes": ["The mesh of phonons stands for a supercell 12 Å wide. The electrons' smearing of 0.4 eV, with which the phonons were calculated, can hide a weak charge-density wave. For the sums over the Fermi surface, the phonons and their coupling were interpolated onto a much denser mesh.", "The wire is a square one along an edge of the cubic cell, whose walls scatter every electron diffusely. Wires in other directions may differ: in our two tests on cubic metals, they gave up to 7% more in NiAl, and about twice as much in ReO₃.", "In our tests on 20 superconductors, λ in r²SCAN was typically 1.5 times the value inferred from experiment."], "caution": "Some of these results are doubtful; see the notes after them.", "structure": {"cell": {"a": 4.091}, "sites": [["Sc", "1a", 0, 0, 0], ["Rh", "3c", 0, 0.5, 0.5], ["B", "1b", 0.5, 0.5, 0.5]], "relaxed_in": "r²SCAN", "starting_structure": "a measured one from the Crystallography Open Database"}, "values": {"resistivity_300K_microohm_cm": 28, "resistivity_rise_300K_percent_per_K": 0.37, "resistivity_77K_microohm_cm": 4.5, "resistivity_of_8nm_wire_along_best_of_three_axes_300K_microohm_cm": 45, "current_weighted_mean_free_path_300K_nm": 5.0, "drude_lifetime_300K_fs": 13, "electronic_thermal_conductivity_by_wiedemann_franz_300K_W_per_m_K": 26, "plasma_energy_eV": 3.7, "root_mean_square_fermi_speed_1e6_m_per_s": 0.33, "states_of_both_spins_at_fermi_level_per_eV_per_atom": 0.68, "electron_phonon_coupling_lambda": 0.32, "transport_electron_phonon_coupling": 0.34, "phonon_energy_below_which_half_of_the_transport_coupling_lies_meV": 16, "phonon_energy_below_which_half_of_the_resistivity_at_77K_lies_meV": 15}, "ground_state": {"method": "r²SCAN", "program": "dft", "energy_above_hull_meV_per_atom": 0, "magnetic_order": "none"}, "notes_on_the_results": {"notes": ["In μΩ cm, the resistivity is 1207 times the transport coupling, λ_tr, over the square of the plasma energy in eV, times 0.95 for how fully 300 K excites the phonons, and times 0.99 for the rest: the current favours the states that scatter least, and the bands change within kT of the Fermi level. The rise with temperature and the value at 77 K are by Ziman's formula, which at 77 K lay 10 to 80% above the full Boltzmann equation in our tests.", "The mean free path isn't scaled to the converged plasma energy, and its convergence with the mesh for the Fermi surface wasn't checked. With an eighth of the points on the mesh for the Fermi surface, the resistivity comes out within 1%, and the wire's differs by under 1%. The full mesh's density of states is within 3% of the converged one. The phonons' own mesh wasn't refined. The phonons were calculated directly at none of the wavevectors that would double the primitive cell, so an instability there could be missed."]}, "run_times": {"this_property": ["r²SCAN single point, 2 runs (5 atoms): 4 s (128 k-points) and 6 s (1,372 k-points) on 4 vCPUs (Intel Xeon 6975P-C).", "r²SCAN relaxation (5 atoms, 9×9×9 k-mesh, 6 steps): 6 s on 4 vCPUs (Intel Xeon 6975P-C).", "r²SCAN DFPT electron–phonon coupling with its ground state, Boltzmann resistivity and Eliashberg equations (5 atoms, 9×9×9 k-mesh, 3×3×3 q-mesh, 24×24×24 fine k- and q-mesh): 3.9 min on 16 vCPUs (AMD EPYC).", "Together these used 63 vCPU-minutes."]}}